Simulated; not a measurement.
{"formula": "MnF3", "space_group": "P4_2/mnm", "property": "band gap", "method": {"name": "HSE06, without phonons or spin–orbit coupling", "program": "dft", "known_error": "In our tests on 44 magnetic insulators of 3d metals, HSE06 missed the measured gap, mostly an edge of absorption, by 0.7 eV on average, and was usually too wide."}, "notes": ["Excitations within a partly filled d shell can absorb light far below this gap.", "The remaining notes are on the crystal's structure and ground state.", "r²SCAN+U can choose the wrong magnetic order, or give one to a crystal that really has none."], "caution": "The crystal's structure or ground state is in some doubt; see the notes after the results.", "values": {"band_gap_eV": 3.24, "gap_type": "indirect, but nearly direct", "valence_top_at": "Z", "conduction_bottom_at": "A", "least_direct_gap_eV": 3.25, "least_direct_gap_at": "Z", "sizes_of_the_largest_moments_within_atomic_spheres_μB": {"Mn": 3.29}}, "measured": ["Measured on MnF3 (monoclinic, C2/c): ordered moment 4 μB (for Mn, neutron diffraction).", "Measured on MnF3 (monoclinic, C2/c): ordered moment 4 μB (for Mn, 4.2 K)."], "structure": {"cell": {"a": 4.899, "c": 8.47}, "sites": [["Mn", "4e", 0, 0, 0.1755], ["F", "4f", 0.1744, 0.1744, 0], ["F", "8j", 0.1963, 0.1963, 0.3202]], "relaxed_in": "r²SCAN+U (U = 1.7 eV on Mn)", "starting_structure": "a calculated one from the Materials Project"}, "ground_state": {"method": "r²SCAN+U", "program": "dft", "energy_above_hull_meV_per_atom": 45, "band_gap_eV": 1.43, "magnetic_order": "antiferromagnetic"}, "notes_on_the_results": {"notes": ["The remaining notes are on the crystal's structure and ground state.", "The crystal lies 45 meV per atom above another structure of this formula, a measured one (COD 2310706) in space group C2/c."]}, "run_times": {"this_property": ["HSE06 single point with band energies (16 atoms, 75 k-points, bands at 6 k-points, spin-polarised): 83 s on 16 vCPUs (Intel Xeon)."]}}